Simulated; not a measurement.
{"material": "amorphous Ta₇₀Hf₂₂Nb₈ oxide", "family": "optical oxide films and glasses", "design": {"base": "Ta", "second": "Hf", "second_percent": 22, "third": "Nb", "third_percent": 8, "fourth": null, "fourth_percent": 0}, "nominal_atomic_percent": {"Hf": 6.49, "Nb": 2.36, "O": 70.5, "Ta": 20.65}, "method": "One cell of this glass, which learned potentials quenched from the melt and DFT then relaxed. One cell's values scatter about the glass's. Springs kept the hot anions from pairing. So fast a quench leaves more disorder than a real glass has, and the composition may really crystallise or unmix. VASP then calculated the cells in r²SCAN+rVV10 at one k-point, without spin. A cell counts as relaxed if no force is over 0.15 eV/Å. A learned potential proposes how the ions follow a strain or a field, and directions in which it slides are pinned. That can leave one cell's modulus a fifth too high. The moduli are Voigt's averages, an upper bound. Neighbours are counted within 1.32 times the cation's usual distance to its three nearest anions, and their means are over the cations. The mean bond length averages each kind of bond's median. The formation energy is from the elements' crystals and molecules, whose runs had their own cutoff and k-meshes, with no correction. The electrons' responses are plain r²SCAN's. The spectrum is of independent electrons on a finer mesh, with the empty bands raised by HSE06's shift. Tauc's line is fitted where α is 30,000 to 200,000 per cm, and no gap is given where it ends well below the cells' lowest transitions. The index is at 633 nm, from ε∞ in a finite field, with that spectrum's dispersion.", "check_against_measurements": {"summary": "Against measurements on dense films and bulk glasses of oxides and oxynitrides, this method's mean error, and its root-mean-square error in a change, were: density 1% low and 5% (45 cases); Young's modulus 18% low and 21% (29 cases); index 1% high and 3% (34 cases); dielectric constant κ 3% low and 37% (76 cases); Tauc gap 13% low and 23% (31 cases, and 1 with no value). Over amorphous materials of all sorts, they were 1% high and 2% for 50 bond lengths, and 1% high and 13% for 53 coordination numbers. No formation energy or thermal conductivity was compared.", "properties": {"density": {"bar": "met", "least_change_taken_as_resolved": "12%"}, "Young's modulus": {"bar": "missed, with an error in a change of 21% (23% among films), against a bar of 11% and 64% for predicting no change", "least_change_taken_as_resolved": "26%"}, "refractive index": {"bar": "missed, with an error in a change of 4.1% among films, against a bar of 3.5% and 19% for predicting no change", "least_change_taken_as_resolved": "7%"}, "dielectric constant κ": {"bar": "missed, with an error in a change of 37% (45% among films), against a bar of 15% and 90% for predicting no change", "least_change_taken_as_resolved": "57%"}, "Tauc gap": {"bar": "missed, with an error in a change of 23%, against a bar of 9% and 39% for predicting no change", "least_change_taken_as_resolved": "26%"}, "mean bond length": {"bar": "missed, with an error in a change of 2.7% among films, against a bar of 2% and 22% for predicting no change", "least_change_taken_as_resolved": "4%"}, "mean coordination number": {"bar": "missed, with an error in a change of 13% (15% among films), against a bar of 10% and 69% for predicting no change", "least_change_taken_as_resolved": "17%"}}}, "atoms_in_the_cell": {"Hf": 6, "Nb": 3, "O": 72, "Ta": 21}, "density_g_per_cm3": 7.494, "youngs_modulus_gpa": 95.275, "mean_coordination": 5.833, "mean_bond_length_angstrom": 1.996, "formation_energy_ev_per_atom": -3.132, "bulk_modulus_gpa": 85.995, "shear_modulus_gpa": 36.217, "failures": [], "structure_from_the_learned_potential": {"cubic_cell_side_angstrom": 11.216, "positions_angstrom": {"Hf": [[4.481, 3.027, 6.095], [9.074, 9.823, 3.704], [5.305, 6.148, 5.503], [8.142, 3.931, 6.031], [2.323, 5.351, 6.305], [0.878, 5.925, 11.096]], "Nb": [[2.75, 8.306, 7.699], [8.604, 7.863, 6.261], [10.345, 0.777, 9.436]], "O": [[0.19, 10.075, 3.76], [4.939, 7.949, 1.491], [6.12, 5.749, 8.921], [8.965, 5.879, 8.898], [9.306, 5.625, 6.385], [7.358, 1.968, 5.933], [4.095, 0.995, 6.184], [9.98, 3.04, 2.061], [2.649, 4.662, 10.446], [10.272, 7.841, 7.34], [1.074, 4.136, 1.007], [0.187, 6.485, 1.832], [9.531, 8.688, 2.04], [7.471, 2.347, 1.85], [8.94, 11.19, 2.118], [9.817, 2.84, 6.404], [5.28, 2.447, 4.28], [5.661, 8.378, 9.884], [9.961, 10.873, 5.548], [7.885, 9.602, 5.866], [6.81, 10.059, 0.618], [3.738, 7.055, 6.493], [4.73, 6.181, 11.182], [6.616, 4.953, 1.66], [1.411, 9.338, 6.671], [1.415, 6.743, 7.727], [0.814, 11.213, 9.768], [9.499, 8.039, 4.661], [9.303, 0.36, 7.956], [2.939, 1.643, 11.0], [7.859, 3.659, 10.875], [7.005, 9.198, 3.271], [3.985, 10.177, 2.99], [7.899, 8.28, 8.217], [3.943, 9.934, 0.251], [1.973, 8.398, 2.859], [10.46, 2.626, 9.487], [5.434, 2.238, 7.941], [7.873, 0.319, 4.361], [3.638, 7.014, 9.091], [6.142, 4.384, 6.178], [0.004, 5.082, 9.365], [4.271, 3.95, 1.595], [0.447, 4.604, 6.728], [3.739, 4.557, 7.733], [8.899, 5.825, 2.455], [9.237, 0.465, 10.813], [2.169, 0.027, 4.579], [2.337, 3.137, 6.106], [5.053, 3.613, 10.253], [3.852, 4.773, 5.086], [2.299, 7.302, 0.157], [6.671, 11.092, 7.526], [3.802, 0.29, 9.138], [2.085, 2.277, 2.21], [0.681, 0.976, 6.884], [6.174, 0.46, 2.385], [1.712, 10.865, 1.171], [7.949, 7.209, 0.003], [5.496, 6.472, 3.6], [8.008, 3.437, 8.371], [1.527, 6.723, 5.032], [9.732, 4.966, 0.294], [3.078, 5.907, 2.517], [0.256, 2.053, 4.322], [4.138, 9.556, 7.216], [6.746, 1.223, 10.4], [10.701, 7.358, 10.827], [7.048, 6.912, 5.987], [7.979, 3.581, 3.97], [2.635, 9.185, 9.455], [0.815, 4.668, 3.726]], "Ta": [[2.59, 11.013, 10.575], [6.928, 1.89, 3.731], [3.936, 8.069, 10.853], [4.795, 0.088, 7.584], [9.341, 4.233, 9.745], [10.696, 6.077, 7.707], [9.545, 7.144, 1.11], [5.675, 9.691, 2.156], [0.68, 10.689, 5.587], [0.446, 2.67, 6.078], [4.284, 5.203, 9.407], [2.084, 10.248, 2.894], [7.658, 0.494, 0.925], [6.497, 2.741, 9.436], [0.491, 3.17, 2.737], [1.526, 6.573, 3.194], [7.118, 7.29, 9.513], [4.986, 5.828, 1.899], [2.833, 3.273, 0.691], [8.395, 4.187, 1.679], [8.167, 0.234, 6.376]]}}, "structure_relaxed_by_dft": {"cubic_cell_side_angstrom": 11.177, "positions_angstrom": {"Hf": [[4.453, 3.019, 6.061], [9.033, 9.805, 3.7], [5.271, 6.141, 5.478], [8.096, 3.935, 5.986], [2.295, 5.328, 6.3], [0.873, 5.891, 11.075]], "Nb": [[2.763, 8.297, 7.672], [8.567, 7.85, 6.231], [10.338, 0.774, 9.38]], "O": [[0.183, 10.038, 3.765], [4.927, 7.906, 1.483], [6.111, 5.655, 8.907], [8.933, 5.899, 8.876], [9.273, 5.618, 6.361], [7.289, 1.986, 5.887], [4.064, 0.999, 6.152], [9.956, 3.007, 2.042], [2.618, 4.639, 10.416], [10.234, 7.857, 7.301], [1.097, 4.112, 1.04], [0.172, 6.449, 1.837], [9.503, 8.698, 2.023], [7.439, 2.34, 1.81], [8.93, 0.009, 2.125], [9.744, 2.796, 6.303], [5.229, 2.459, 4.239], [5.641, 8.302, 9.828], [9.913, 10.87, 5.512], [7.855, 9.582, 5.813], [6.812, 10.024, 0.593], [3.714, 7.045, 6.47], [4.704, 6.14, 11.146], [6.612, 4.954, 1.635], [1.404, 9.308, 6.689], [1.404, 6.719, 7.729], [0.832, 11.155, 9.715], [9.46, 8.005, 4.624], [9.274, 0.359, 7.927], [2.925, 1.625, 10.964], [7.827, 3.659, 10.82], [6.98, 9.173, 3.246], [3.968, 10.118, 2.995], [7.88, 8.276, 8.191], [3.989, 9.914, 0.275], [1.951, 8.349, 2.87], [10.456, 2.626, 9.426], [5.419, 2.24, 7.907], [7.811, 0.323, 4.33], [3.622, 6.974, 9.049], [6.105, 4.373, 6.129], [11.174, 5.079, 9.338], [4.28, 3.926, 1.656], [0.418, 4.575, 6.735], [3.729, 4.525, 7.698], [8.874, 5.826, 2.449], [9.243, 0.472, 10.778], [2.174, 0.003, 4.597], [2.319, 3.139, 6.077], [4.976, 3.551, 10.252], [3.814, 4.779, 5.057], [2.293, 7.267, 0.164], [6.67, 11.045, 7.501], [3.805, 0.285, 9.116], [2.109, 2.23, 2.211], [0.678, 0.988, 6.903], [6.13, 0.471, 2.345], [1.699, 10.793, 1.159], [7.908, 7.196, 0.004], [5.503, 6.481, 3.59], [7.991, 3.455, 8.32], [1.465, 6.701, 5.052], [9.708, 4.945, 0.288], [3.062, 5.893, 2.523], [0.271, 1.973, 4.313], [4.136, 9.536, 7.217], [6.748, 1.229, 10.332], [10.676, 7.343, 10.786], [7.001, 6.885, 6.027], [7.938, 3.585, 3.914], [2.651, 9.154, 9.454], [0.808, 4.607, 3.759]], "Ta": [[2.593, 10.957, 10.551], [6.873, 1.885, 3.687], [3.938, 8.043, 10.819], [4.803, 0.13, 7.564], [9.321, 4.216, 9.692], [10.664, 6.088, 7.683], [9.511, 7.144, 1.108], [5.649, 9.669, 2.126], [0.672, 10.662, 5.591], [0.433, 2.661, 6.052], [4.257, 5.172, 9.385], [2.067, 10.198, 2.899], [7.666, 0.494, 0.896], [6.475, 2.767, 9.418], [0.507, 3.117, 2.732], [1.495, 6.524, 3.213], [7.122, 7.228, 9.456], [4.972, 5.81, 1.903], [2.865, 3.255, 0.698], [8.376, 4.171, 1.68], [8.138, 0.268, 6.334]]}}, "run_times": ["melt and quench on the learned potential PET-MAD-S 1.6 (with VASP's single points, to correct its pressure), 6 runs (98 to 102 atoms): 5,066 to 7,102 s each on 4 vCPUs (AMD EPYC).", "r²SCAN+rVV10 relaxation in VASP, 6 runs (98 to 102 atoms): 432 to 2,226 s each on 16 vCPUs (AMD EPYC, Intel Xeon).", "r²SCAN response to a field in VASP, 4 runs (98 to 102 atoms): 1,561 to 3,405 s each on 16 vCPUs (AMD EPYC, Intel Xeon).", "r²SCAN response to a field in VASP (again, by damped steps, as the Born charges had missed their sum rule) (98 atoms): 2,816 s on 16 vCPUs (Intel Xeon).", "r²SCAN+rVV10 force constants in VASP, 4 runs (98 to 102 atoms): 712 to 918 s each on 16 vCPUs (AMD EPYC, Intel Xeon).", "r²SCAN+rVV10 elastic constants in VASP, 6 runs (98 to 102 atoms): 913 to 2,507 s each on 16 vCPUs (AMD EPYC, Intel Xeon).", "HSE06 levels in VASP, 4 runs (98 to 102 atoms): 233 to 350 s each on 16 vCPUs (Intel Xeon).", "r²SCAN optical spectrum in VASP, 4 runs (98 to 102 atoms): 482 to 874 s each on 16 vCPUs (AMD EPYC, Intel Xeon)."]}